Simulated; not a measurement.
{"material": "amorphous SiO₂/largely crystalline HfO₂ with an oxide layer of 75% Al and 25% Eu", "family": "dipole layers between amorphous silica and largely crystalline hafnia", "design": {"dopant": "Eu", "codopant": "Al", "share": 75}, "added_cations_1e14_per_cm2": {"Al": 5.44, "Eu": 1.81}, "method": "Learned potentials made this structure. NEP89 quenched the two films, and PET-MAD relaxed them, and then, with every mass set to 25 u, melted the middle of the stack at 5000 K, held it at 3200 K for 4.5 ps, cooled it to 1400 K in 9 ps and then to 100 K, and relaxed it. r²SCAN in VASP at 420 eV (PAW, Γ point, dipole correction) then relaxed it for up to 12 steps, towards 0.12 eV/Å. Atoms tagged 0 stayed where the potentials put them, and those tagged 2 moved as one body. A threshold shift is the vacuum step of a blank, which is the same stack with a layer of HfO₂, less this stack's. The learned potential is poor for open 4f shells, so it melted Y in place of Eu, and only the DFT relaxation tells the two apart. There Eu is trivalent, with its 4f electrons held in the core, so their levels are left out of the gap. Our DFT code has no PAW file of Eu, Gd or Yb with 4f in the core, so VASP calculated these cells. The undoped ones are our DFT code's.", "check_against_measurements": "This method missed its check: for six elements, differences between mean shifts were 0.32 V off, where 0.25 was allowed and predicting no change gives 0.44. That supports a large change's direction, and not its size. The other quantities are unchecked. Measured with Al alone, in other stacks: +40 mV for each 10¹⁴/cm² (Suarez-Segovia et al., IEEE Electron Device Letters), and +0.12 V for 0.56 nm of its oxide (Zheng et al., IEEE Transactions on Electron Devices, 2022). No measured shift was compared for Eu.", "limits": "There is no silicon channel, gate metal or fixed charge, and the layer was put at the interface by hand. The potentials have no explicit long-range electrostatics. PET-MAD's energies favour large dipoles more than r²SCAN's do, so it probably exaggerates differences between layers. The slab's free faces can set its gap. The melt's height is fixed by an assumed volume for each oxide, which the added thickness mostly repeats.", "note": "This is one small glass. Its step scatters from glass to glass by 0.6 to 1.2 V, depending on the layer, so only the mean of many is a prediction. A state's shares are of its weight inside VASP's PAW spheres, and another division would give other shares.", "zero_of_the_shifts": "The blank only adds HfO₂ to HfO₂, which should shift nothing, yet its vacuum step lies 0.26 ± 0.05 V from that of the stack with no layer, for an unknown cause. So the zero of these shifts is unsure by about that much, and those from the blank were mostly more negative than the measured ones.", "threshold_shift_of_all_cells_V": {"mean": 0.061, "standard_error": 0.088, "cells": 125, "mean_from_the_stack_with_no_layer": 0.329}, "r2SCAN": {"vacuum_step_hafnia_less_silica_eV": -2.432, "slab_gap_eV": 3.835, "highest_filled_state_shares": {"Si": 0.02, "O": 0.98, "Hf": 0.0, "Al": 0.0, "Eu": 0.0}, "lowest_empty_state_shares": {"Si": 0.0, "O": 0.14, "Hf": 0.86, "Al": 0.0, "Eu": 0.0}, "threshold_shift_V": 0.637, "largest_force_left_eV_per_angstrom": 0.144, "dopants": {"Al": {"effective_coordination_number": 4.14, "oxygen_bond_angstrom": 1.784, "share_of_its_oxygens_on_Si": 0.36, "share_of_its_oxygens_on_Hf": 0.64}, "Eu": {"effective_coordination_number": 6.06, "oxygen_bond_angstrom": 2.367, "share_of_its_oxygens_on_Si": 0.58, "share_of_its_oxygens_on_Hf": 0.5}}, "Si_O_Si_bridges": 43, "oxygens_on_one_Si": 11, "O_O_bonds": 0}, "structure_from_the_learned_potentials": {"cell_angstrom": [10.5, 10.5, 29.0], "elements": "Si O O Si O O Si O O O O O O O O O O O Si Si O Si O O O O Si Si O O Si O O Si Si O Si O Si Si O O O O Si Si O O O O O O O Si Si O O O Si Si Si O O Si O O O Si O O O Si O O O O Hf O O O O Hf O O O O Hf O O O O O O Hf O Hf O O Hf O O O O Hf Hf Hf Hf Hf O Hf Hf Hf Hf O Hf Hf Hf O Hf O O O O Hf O Hf O O O O O O O O O O Hf O O Hf O Hf O O O O O Al Al Al O Al O O Eu O O O O Al O Eu Al O", "tags": "00100110100011011001000010011011101100100111100001101101110010010111010111121121111211222212122221221222112121112122112211122111221212221122211211111111111111111111", "positions_angstrom": [[9.808, 4.388, 6.241], [6.827, 3.411, 8.035], [9.679, 7.177, 12.414], [0.954, 9.727, 6.688], [6.502, 7.398, 5.692], [4.769, 6.85, 10.232], [3.012, 4.517, 9.476], [2.878, 5.903, 8.597], [8.491, 7.527, 10.045], [0.759, 0.532, 5.703], [5.803, 4.938, 6.244], [9.678, 7.114, 7.696], [5.275, 5.333, 12.616], [3.484, 1.463, 12.109], [9.866, 4.404, 7.856], [3.205, 8.413, 9.546], [8.651, 1.418, 11.811], [4.779, 7.23, 7.53], [6.358, 0.833, 6.676], [7.55, 0.852, 10.702], [8.28, 4.0, 5.847], [10.03, 7.358, 6.133], [0.396, 3.266, 5.748], [7.738, 0.859, 7.575], [6.199, 4.305, 10.451], [0.888, 8.255, 6.007], [6.811, 3.658, 6.438], [9.128, 7.909, 13.758], [2.882, 9.507, 11.64], [4.859, 0.7, 7.392], [10.474, 4.219, 9.364], [2.996, 6.958, 12.153], [3.159, 4.972, 13.886], [3.263, 0.778, 7.827], [5.863, 3.244, 9.326], [3.176, 4.598, 11.1], [3.914, 7.117, 8.873], [10.159, 9.804, 7.71], [3.791, 0.945, 13.641], [6.037, 6.415, 6.888], [4.265, 3.652, 8.854], [10.309, 2.51, 13.09], [6.43, 1.822, 9.983], [1.548, 3.876, 9.232], [3.663, 5.432, 12.411], [0.844, 1.93, 6.553], [7.196, 6.24, 8.046], [6.655, 10.052, 5.695], [10.175, 5.834, 5.566], [0.982, 0.967, 11.278], [10.076, 5.506, 10.297], [2.39, 1.992, 7.116], [10.415, 8.913, 14.057], [2.606, 0.537, 11.05], [7.415, 8.677, 6.09], [6.766, 10.197, 11.428], [9.942, 2.986, 10.299], [3.07, 0.832, 9.495], [9.21, 0.554, 8.222], [8.287, 7.394, 8.464], [10.19, 1.969, 11.528], [6.299, 2.237, 5.832], [8.869, 8.301, 5.445], [3.844, 8.038, 11.102], [10.222, 1.77, 7.753], [7.8, 5.69, 11.831], [4.377, 1.988, 14.72], [6.585, 4.637, 11.975], [7.6, 8.695, 7.732], [8.772, 0.313, 9.728], [2.43, 9.941, 7.356], [9.026, 6.434, 11.131], [6.061, 5.712, 19.702], [4.09, 1.04, 17.557], [1.161, 0.502, 18.107], [6.236, 9.12, 23.543], [6.07, 8.109, 16.633], [1.748, 6.051, 17.46], [2.738, 9.123, 23.545], [10.034, 5.547, 19.813], [10.016, 9.872, 16.274], [1.168, 1.931, 19.414], [1.796, 7.003, 14.886], [4.482, 6.718, 21.541], [9.408, 0.1, 19.825], [7.678, 8.468, 17.779], [4.481, 2.72, 23.117], [9.734, 6.681, 23.502], [0.984, 9.442, 21.732], [2.734, 3.868, 23.555], [7.653, 8.568, 13.641], [6.232, 1.427, 23.488], [0.9, 3.651, 18.261], [2.735, 0.057, 22.012], [0.977, 1.472, 21.532], [6.236, 0.058, 22.015], [4.48, 1.467, 21.532], [0.004, 8.028, 18.093], [9.736, 0.062, 22.018], [9.736, 9.125, 23.55], [2.594, 8.188, 19.393], [4.485, 9.44, 21.726], [7.985, 1.471, 21.536], [4.486, 7.974, 23.122], [1.062, 6.81, 19.33], [7.88, 1.618, 19.524], [0.982, 2.72, 23.122], [3.168, 5.797, 15.684], [6.229, 3.868, 23.545], [9.188, 9.623, 18.057], [6.932, 1.257, 15.986], [6.332, 4.677, 17.977], [7.987, 7.974, 23.123], [4.47, 7.327, 15.394], [6.233, 5.308, 22.021], [2.733, 5.309, 22.028], [2.86, 9.817, 18.107], [9.583, 2.713, 19.576], [0.985, 7.976, 23.127], [9.732, 1.429, 23.493], [6.252, 9.957, 15.943], [2.922, 0.439, 19.913], [3.035, 2.98, 19.271], [9.734, 5.311, 22.028], [7.988, 6.72, 21.54], [4.614, 1.694, 19.487], [8.042, 0.946, 17.601], [6.203, 0.414, 19.89], [7.985, 4.194, 21.735], [7.988, 9.443, 21.73], [5.872, 2.958, 16.677], [2.735, 6.681, 23.498], [6.312, 2.971, 19.254], [2.73, 1.426, 23.483], [0.984, 4.195, 21.74], [6.238, 6.678, 23.493], [0.551, 8.03, 16.052], [2.228, 9.076, 16.395], [4.48, 4.191, 21.73], [7.983, 2.722, 23.122], [9.732, 3.871, 23.554], [4.339, 6.831, 19.39], [2.703, 5.546, 19.815], [0.98, 6.722, 21.544], [4.385, 5.506, 17.784], [9.232, 6.996, 15.212], [8.468, 4.652, 17.616], [2.548, 4.422, 18.204], [4.152, 2.461, 16.356], [8.593, 2.984, 13.711], [4.91, 10.245, 13.685], [6.24, 9.326, 12.795], [4.994, 8.255, 12.272], [8.385, 1.453, 14.688], [0.105, 0.532, 14.485], [3.055, 3.795, 16.557], [2.36, 0.289, 14.176], [6.786, 6.096, 16.464], [8.765, 4.218, 14.892], [9.79, 4.227, 18.702], [7.141, 3.396, 12.822], [3.217, 8.569, 13.902], [8.389, 5.498, 15.915], [4.771, 8.392, 18.126]]}, "structure_after_r2SCAN": {"cell_angstrom": [10.5, 10.5, 29.0], "elements": "Si O O Si O O Si O O O O O O O O O O O Si Si O Si O O O O Si Si O O Si O O Si Si O Si O Si Si O O O O Si Si O O O O O O O Si Si O O O Si Si Si O O Si O O O Si O O O Si O O O O Hf O O O O Hf O O O O Hf O O O O O O Hf O Hf O O Hf O O O O Hf Hf Hf Hf Hf O Hf Hf Hf Hf O Hf Hf Hf O Hf O O O O Hf O Hf O O O O O O O O O O Hf O O Hf O Hf O O O O O Al Al Al O Al O O Eu O O O O Al O Eu Al O", "tags": "00100110100011011001000010011011101100100111100001101101110010010111010111121121111211222212122221221222112121112122112211122111221212221122211211111111111111111111", "positions_angstrom": [[9.808, 4.388, 6.241], [6.827, 3.411, 8.035], [9.594, 7.448, 12.387], [0.954, 9.727, 6.688], [6.502, 7.398, 5.692], [4.766, 6.948, 10.245], [3.006, 4.52, 9.468], [2.878, 5.903, 8.597], [8.459, 7.579, 10.036], [0.759, 0.532, 5.703], [5.803, 4.938, 6.244], [9.678, 7.114, 7.696], [5.279, 5.575, 12.545], [3.478, 1.762, 11.926], [9.866, 4.404, 7.856], [3.192, 8.465, 9.462], [8.638, 1.536, 11.826], [4.779, 7.23, 7.53], [6.358, 0.833, 6.676], [7.586, 0.949, 10.685], [8.28, 4.0, 5.847], [10.03, 7.358, 6.133], [0.396, 3.266, 5.748], [7.738, 0.859, 7.575], [6.18, 4.424, 10.414], [0.888, 8.255, 6.007], [6.811, 3.658, 6.438], [9.064, 8.314, 13.657], [2.753, 9.737, 11.51], [4.859, 0.7, 7.392], [10.461, 4.325, 9.366], [2.92, 7.148, 12.022], [3.129, 5.277, 13.786], [3.263, 0.778, 7.827], [5.867, 3.306, 9.328], [3.199, 4.708, 11.078], [3.914, 7.117, 8.873], [10.159, 9.804, 7.71], [3.813, 1.342, 13.472], [6.037, 6.415, 6.888], [4.265, 3.652, 8.854], [10.242, 2.873, 13.008], [6.448, 1.925, 10.022], [1.525, 3.897, 9.289], [3.664, 5.668, 12.3], [0.844, 1.93, 6.553], [7.196, 6.24, 8.046], [6.655, 10.052, 5.695], [10.175, 5.834, 5.566], [0.951, 1.238, 11.251], [10.147, 5.646, 10.31], [2.39, 1.992, 7.116], [10.323, 9.363, 13.927], [2.537, 0.777, 10.975], [7.415, 8.677, 6.09], [6.797, 10.255, 11.321], [9.803, 3.14, 10.262], [3.05, 0.95, 9.448], [9.21, 0.554, 8.222], [8.287, 7.394, 8.464], [10.126, 2.176, 11.51], [6.299, 2.237, 5.832], [8.869, 8.301, 5.445], [3.8, 8.197, 11.012], [10.222, 1.77, 7.753], [7.89, 5.701, 11.82], [4.488, 2.388, 14.537], [6.554, 4.79, 11.93], [7.6, 8.695, 7.732], [8.817, 0.396, 9.746], [2.43, 9.941, 7.356], [9.06, 6.553, 11.137], [5.836, 6.398, 19.378], [3.988, 1.637, 17.256], [1.126, 1.322, 17.557], [6.049, 9.85, 23.202], [5.887, 8.645, 16.276], [1.474, 6.754, 17.214], [2.551, 9.852, 23.204], [9.838, 6.203, 19.537], [9.692, 10.206, 16.149], [1.002, 2.576, 19.032], [1.587, 7.408, 14.7], [4.296, 7.447, 21.2], [9.24, 0.755, 19.483], [7.329, 8.862, 17.623], [4.294, 3.449, 22.776], [9.547, 7.411, 23.161], [0.798, 10.171, 21.391], [2.548, 4.597, 23.214], [7.526, 8.844, 13.616], [6.045, 2.156, 23.147], [0.747, 4.353, 18.003], [2.548, 0.786, 21.671], [0.79, 2.201, 21.191], [6.05, 0.787, 21.674], [4.294, 2.196, 21.191], [-0.282, 8.64, 18.001], [9.549, 0.791, 21.677], [9.549, 9.854, 23.209], [2.41, 8.862, 19.063], [4.299, 10.169, 21.385], [7.798, 2.2, 21.195], [4.299, 8.703, 22.781], [0.867, 7.494, 19.103], [7.71, 2.284, 19.171], [0.795, 3.449, 22.781], [3.008, 6.285, 15.448], [6.042, 4.598, 23.204], [8.77, 10.104, 17.841], [6.676, 1.826, 15.643], [6.134, 5.309, 17.69], [7.8, 8.703, 22.782], [4.27, 7.821, 15.159], [6.046, 6.037, 21.68], [2.546, 6.038, 21.687], [2.706, 10.468, 17.759], [9.422, 3.336, 19.22], [0.798, 8.705, 22.786], [9.546, 2.158, 23.152], [6.181, 10.474, 15.659], [2.698, 1.094, 19.56], [2.872, 3.622, 18.994], [9.548, 6.041, 21.688], [7.801, 7.449, 21.199], [4.458, 2.351, 19.162], [7.711, 1.47, 17.342], [6.023, 1.086, 19.591], [7.798, 4.923, 21.394], [7.802, 10.172, 21.389], [5.695, 3.622, 16.442], [2.548, 7.41, 23.157], [6.125, 3.629, 18.988], [2.544, 2.156, 23.142], [0.797, 4.924, 21.399], [6.051, 7.407, 23.152], [0.387, 8.4, 15.994], [1.941, 9.641, 16.13], [4.293, 4.92, 21.389], [7.796, 3.451, 22.781], [9.545, 4.6, 23.213], [4.143, 7.526, 19.055], [2.532, 6.227, 19.522], [0.794, 7.452, 21.203], [4.133, 6.118, 17.503], [9.157, 7.442, 15.13], [8.259, 5.247, 17.385], [2.405, 5.073, 17.977], [4.022, 3.068, 16.075], [8.576, 3.392, 13.635], [4.856, 10.604, 13.491], [6.135, 9.57, 12.713], [4.876, 8.529, 12.192], [8.358, 1.947, 14.69], [0.108, 1.002, 14.62], [2.86, 4.336, 16.337], [2.375, 0.818, 14.074], [6.585, 6.614, 16.13], [8.701, 4.73, 14.692], [9.623, 4.884, 18.433], [7.014, 3.543, 12.846], [2.912, 9.015, 13.71], [8.212, 5.993, 15.684], [4.531, 9.026, 17.726]]}, "run_times": ["melt and quench of 2 cells with the learned potential PET-MAD, 64 runs (164 atoms): 3,118 to 6,490 s each on 4 vCPUs (AMD EPYC).", "r²SCAN relaxation in VASP, 128 runs (164 atoms): 824 to 10,440 s each on 16 vCPUs (AMD EPYC, Intel Xeon).", "HSE06 single point in VASP, 4 runs (164 atoms): 1,146 to 2,116 s each on 16 vCPUs (AMD EPYC)."]}